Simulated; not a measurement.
{"formula": "TaI2Cl3", "space_group": "P-1", "property": "point defect", "of": {"defect": "Cl on I's site", "site": ["I", "2i", 0.4962, 0.6072, 0.3456]}, "method": {"name": "r²SCAN+rVV10 supercell at one k-point, searched from several starting structures in PBEsol, corrected for its size, and set against HSE06's band edges", "program": "VASP 6.6.1, with our DFT code for the band edges and the permittivity, and pydefect 0.10.1 for the correction"}, "notes": ["Charges from +2 to −2 were calculated, in a supercell of 48 atoms whose images lie 12.0 Å apart. There, at one mean-value k-point, away from Γ, VASP relaxed 15 defect structures with PBEsol, and then, with r²SCAN+rVV10, the best at each charge that the defect held. A relaxation stops, often at its first step in the second functional, once it is predicted to gain under 4 meV more in the first or 8 meV in the second, and that gain is counted. One that runs out of steps may have up to 50 meV left. The size correction (after Kumagai and Oba) uses a static permittivity of 4.9 to 8.1 by axis. Of two sites it is on the one that is lowest at a charge of 0, by 0.05 eV in PBEsol. Its other charges were started only there, and on another site its levels may differ.", "An electron that might trap itself beside it wasn't sought. Only the nearest neighbours are listed, so longer bonds may be left out.", "The remaining notes are on the crystal's structure and ground state.", "With spin–orbit coupling a gap in r²SCAN+rVV10 is usually too narrow, so it needn't be nearer the real one than the gap without."], "caution": "Some of these results are doubtful; see the notes after them.", "values": {"stable_charges": null, "transition_levels": null, "formation_energy_with_fermi_level_at_valence_band_top_eV": null, "formation_energy_with_fermi_level_in_mid_gap_eV": null}, "structure": {"cell": {"a": 6.223, "b": 6.971, "c": 10.429, "alpha": 109.41, "beta": 91.84, "gamma": 112.48}, "sites": [["Ta", "2i", 0.1092, 0.2384, 0.2195], ["I", "2i", 0.2911, 0.1741, 0.9622], ["I", "2i", 0.4962, 0.6072, 0.3456], ["Cl", "2i", 0.0983, 0.783, 0.6057], ["Cl", "2i", 0.0779, 0.5803, 0.8567], ["Cl", "2i", 0.2706, 0.0045, 0.2522]], "relaxed_in": "r²SCAN+rVV10", "starting_structure": "a calculated one from the Open Quantum Materials Database"}, "ground_state": {"method": "r²SCAN+rVV10", "program": "our DFT code", "energy_above_hull_meV_per_atom": 15, "magnetic_order": "none"}, "notes_on_the_results": {"notes": ["The band edges are HSE06's, by our DFT code, 2.4 eV apart. Aligned by the mean electrostatic potential, HSE06's valence-band top lies 0.35 eV below r²SCAN+rVV10's, and its conduction-band bottom 0.25 eV above r²SCAN+rVV10's, whose gap is 1.85 eV with the supercell's settings. These values leave out spin–orbit coupling, which narrows the ground state's gap by 0.23 eV. Unless it is said below, a deep level stays put while those edges move, so its depth changes by that edge's shift.", "The defect's levels aren't settled, since at a charge of +2 the whole cell rearranged. Started from the same rearrangement, the perfect supercell gains nothing that matters in PBEsol, so the rearrangement is the defect's own, and reaches too far for this cell.", "The study goes on without counting those runs of the defect, so none of the numbers below is settled. That leaves no calculated state at a charge of +2, though one there may be stable. It may lie far lower, so any formation energy below may be far too high, and any charge beyond those that were calculated is a guess. As the Fermi level rises through the gap, the defect's charge goes from +1 to 0. (+1/0) lies 0.37 eV above the valence-band top and 2.07 eV below the conduction-band bottom: its hole traps itself on a pair of I that were 4.35 Å apart. That comes from the closed shell's own orbital, counted from the band edge, which avoids the self-interaction that spreads such a carrier. This level moves with that edge, so HSE06's shift is no part of its depth. This study doesn't try the perfect crystal, which may trap a hole as deeply by itself.", "At a charge of 0, it has 1 Ta at 2.28 Å, where I had 1 Ta at 2.64 Å, and lies 0.3 Å off the site. At a charge of +1 the defect has the trapped hole. It is shared by two I, which close from 4.35 to 3.48 Å and hold 42% of its orbital each.", "Formation energy, not settled: 0.08 eV with the Fermi level in mid-gap (−0.30 eV at the valence-band top and 0.08 eV at the conduction-band bottom), with chemical potentials, counted from the elements at 0 K, of −1.67 eV for Cl and −0.31 eV for I, in equilibrium with solid TaCl₅ from the Materials Project, solid TaI₅ from the Materials Project and solid TaI₂Cl₂ from the Materials Project. By these energies the crystal can't form from Cl₂ and I₂ at 1000 K and 1 bar (−1.20 eV for Cl and −1.06 eV for I), so, of the growths that its competing phases allow, the one that needs the least of those gases is taken, whether or not it is the best. Where the energy is below zero, the defect would form until it had moved the Fermi level. These energies put the crystal 15 meV per atom above its competing phases of other formulas, which is within the functional's error, so it is taken as level with them, which narrows the chemical potentials' range or fixes them.", "At a charge of +1 the defect can capture an electron from the conduction-band bottom, which frees 2.07 eV. Its luminescence isn't settled, since its levels aren't, so these numbers are only for information. The atoms then move, by 11.0 amu^½ Å in mass-weighted distance, and give 0.67 eV to phonons, so the emission peaks at 1.40 eV. Of that relaxation, 0.09 eV is the correction for the cell's size, mostly for the ions' polarisation beyond it. The motion and its forces are only those within the cell. By the forces that set off that motion, the phonons' mean energy is 14 meV, and so the Huang–Rhys factor is 46. That makes the band 0.23 eV wide at half its height in the cold, and 0.44 eV at 300 K. The two states' parabolas cross 0.73 eV up, which is the classical barrier to capture without light. Any error in HSE06's gap passes into these energies.", "At a charge of +2 at least one starting structure didn't settle, or rearranged the whole cell, and is left out.", "These further numbers aren't settled. A state at a charge of +2 isn't counted, since the whole cell rearranged. If it is counted, then by r²SCAN+rVV10's own states, at +2 and 0, without the trapped one, (+2/0) lies 0.29 eV above the valence-band top.", "The remaining notes are on the crystal's structure and ground state.", "The crystal's relaxation moved far from the starting structure.", "In our tests on crystals of molecules, so narrow a gap in r²SCAN+rVV10 was typically 25 to 40% narrower than HSE06's."], "on_the_method": {"known_error": "This sort of defect wasn't checked systematically, but donors' levels deeper than 0.1 eV were 0.4 eV from measured ones on average, and anion vacancies' 0.6 eV; formation energies were 0.5 eV off for Schottky and Frenkel pairs, nearly all in halides, and a like calculation of neutral oxygen vacancies was 0.8 eV off."}}, "run_times": {"this_property": ["Our DFT code, r²SCAN single point (12 atoms, 24 k-points): 11 s on 4 vCPUs (Intel Xeon).", "Our DFT code, r²SCAN single point (12 atoms, 120 k-points): 15 s on 16 vCPUs (Intel Xeon).", "Our DFT code, r²SCAN single point with band energies, 2 runs (12 atoms, 24 k-points): 10 s (bands at 38 k-points) and 11 s (bands at 77 k-points) on 16 vCPUs (Intel Xeon).", "Our DFT code, r²SCAN single point with band energies, 2 runs (12 atoms): 17 s (24 k-points, bands at 15 k-points) and 36 s (60 k-points, bands at 4 k-points) on 4 vCPUs (Intel Xeon).", "Our DFT code, HSE06 single point with band energies (12 atoms, 24 k-points, bands at 3 k-points): 4.4 min on 16 vCPUs (Intel Xeon).", "Our DFT code, r²SCAN DFPT Γ-point phonons, permittivity and Born charges with their ground state (12 atoms, 48 k-points, further k-points of its own for the field's response): 78 s on 16 vCPUs (Intel Xeon).", "pydefect, finite-size charge corrections, 19 runs: 2 to 3 s each on 4 vCPUs (AMD EPYC), summing to 45 s.", "Its runs, timed or not, include those on the perfect crystal, and any on an element, but not those behind its hull of competing phases."]}}